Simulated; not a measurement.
{"material": "amorphous Al₂Be₂O₅ on GaN", "family": "amorphous insulators on GaN and silicon carbide", "design": {"channel": "GaN", "host": "Al", "guest": "Be", "share": 0.5, "nitrogen": 0}, "what": "one periodic stack of amorphous Al₂Be₂O₅ and GaN(0001), with two interfaces", "formula": "Al32Be32Ga120H18N120O89", "method": "Quenched from the melt with the learned potential PET-MAD, and partly relaxed in r²SCAN with the channel's inner planes held. The barriers use this stack's line-up, HSE06 edges for the channel, and dielectric-dependent PBE0 edges for the vibrating glass. The channel is two mirrored halves, whose backs are capped with hydrogen and face each other across a gap.", "check_against_measurements": {"summary": "Barriers for holes were compared with 18 photoemission values from three groups, mostly of simple oxides on GaN. A change of insulator within one group's values was 0.63 eV off, against 1.03 eV for predicting no change, but among the metal oxides alone it was hardly better than predicting no change. Barriers for electrons failed the same check (1.6 eV off, no better than no change), and oxynitrides, the interface's own dipole and the other properties are unchecked.", "properties": {"barrier for holes": {"bar": "missed, with an error in a change of 0.63 eV, where 0.5 was allowed and predicting no change gives 1.03", "least_change_taken_as_resolved": "0.65 eV"}}, "failed": {"barrier for electrons": "an error in a change of 1.63 eV, against a bar of 0.50 and 1.60 for predicting no change"}}, "known_limit": "Against 12 measured cases on GaN and SiC, ten of this method's conduction edges were within about 0.8 eV, as often high as low. MgO's was about 3 eV too low, and that of an oxide of Al and Ti 1.5 eV too high. So a change in the barrier for electrons between insulators was no better than predicting none.", "caveats": ["By our own rule, a cell is partly crystallised if its cations' strongest Bragg peak is over half a perfect crystal's. Glassy ones have 0.15 to 0.4 of it, and some lie between.", "The hybrid's gaps of these glasses can miss those of real films by about 2 eV either way. Silica's is 9.9 eV against a measured 8.9 (Afanas'ev and Stesmans, 2000), and MgO's barriers on GaN are 2.3 eV for holes and 0.1 for electrons, against a measured 1.2 and 2.8 (Supardan and colleagues, 2019)."], "against_photoemission": "This very pair wasn't compared. In the check's Al₂O₃ on GaN, the insulator's conduction edge over the channel's valence edge is 0.13 eV above the median of 3 series of measurements (whose values span 0.8 eV), and the barrier for holes is within 0.1 eV of the median of 2 series of measurements (whose values span 0.8 eV). In the check's Al₀.₆₄Ti₀.₃₆O₁.₆₈ on GaN, the insulator's conduction edge over the channel's valence edge is 1.55 eV above one group's measured value, and the barrier for holes is 0.66 eV above one group's measured value. This design may miss by another amount.", "quench_ps": 13.8, "partly_crystallised": false, "strongest_bragg_peak_of_the_cations": 0.177, "barriers_ev": {"electrons": 2.724, "holes": 1.789}, "r2scan_gap_at_one_k_point_ev": 2.066, "largest_force_left_ev_angstrom": 0.029, "structure_from_learned_potential": {"lattice_angstrom": [[9.567, 5.524, 0.0], [-9.567, 5.524, 0.0], [0.0, 0.0, 46.702]], "sites_fractional": [["Ga", 0.002, 0.5058, 0.5995], ["Ga", 0.167, 0.836, 0.6025], ["Ga", 0.9924, 0.0043, 0.603], ["Ga", 0.1695, 0.3324, 0.598], ["Ga", 0.3331, 0.6598, 0.6], ["Ga", 0.3362, 0.1725, 0.6028], ["Ga", 0.512, 0.5, 0.6011], ["Ga", 0.6739, 0.8356, 0.5967], ["Ga", 0.494, 0.992, 0.6012], ["Ga", 0.6674, 0.3323, 0.5985], ["Ga", 0.8344, 0.6668, 0.6008], ["Ga", 0.84, 0.1744, 0.6011], ["N", 0.1721, 0.6707, 0.5876], ["N", 0.3329, 0.0029, 0.5887], ["N", 0.1655, 0.162, 0.5877], ["N", 0.3413, 0.4986, 0.5872], ["N", 0.4992, 0.8282, 0.5868], ["N", 0.5005, 0.3309, 0.5859], ["N", 0.6708, 0.6675, 0.5857], ["N", 0.8335, 0.0069, 0.5853], ["N", 0.6643, 0.16, 0.588], ["N", 0.8336, 0.5008, 0.5856], ["N", 0.0012, 0.839, 0.5887], ["N", 0.0059, 0.3402, 0.5859], ["Ga", 0.1673, 0.6675, 0.5453], ["Ga", 0.3331, 0.0009, 0.5461], ["Ga", 0.1664, 0.1646, 0.5456], ["Ga", 0.3352, 0.5001, 0.5451], ["Ga", 0.4996, 0.8328, 0.5449], ["Ga", 0.4993, 0.3325, 0.5448], ["Ga", 0.6672, 0.6658, 0.5445], ["Ga", 0.8344, 0.0016, 0.5444], ["Ga", 0.6666, 0.1651, 0.5456], ["Ga", 0.8332, 0.5004, 0.5446], ["Ga", 0.0002, 0.8347, 0.5462], ["Ga", 0.0003, 0.334, 0.5447], ["N", 0.0, 0.5, 0.5315], ["N", 0.1667, 0.8333, 0.5315], ["N", 0.0, 0.0, 0.5315], ["N", 0.1667, 0.3333, 0.5315], ["N", 0.3333, 0.6667, 0.5315], ["N", 0.3333, 0.1667, 0.5315], ["N", 0.5, 0.5, 0.5315], ["N", 0.6667, 0.8333, 0.5315], ["N", 0.5, 0.0, 0.5315], ["N", 0.6667, 0.3333, 0.5315], ["N", 0.8333, 0.6667, 0.5315], ["N", 0.8333, 0.1667, 0.5315], ["Ga", 0.0, 0.5, 0.4896], ["Ga", 0.1667, 0.8333, 0.4896], ["Ga", 0.0, 0.0, 0.4896], ["Ga", 0.1667, 0.3333, 0.4896], ["Ga", 0.3333, 0.6667, 0.4896], ["Ga", 0.3333, 0.1667, 0.4896], ["Ga", 0.5, 0.5, 0.4896], ["Ga", 0.6667, 0.8333, 0.4896], ["Ga", 0.5, 0.0, 0.4896], ["Ga", 0.6667, 0.3333, 0.4896], ["Ga", 0.8333, 0.6667, 0.4896], ["Ga", 0.8333, 0.1667, 0.4896], ["N", 0.1667, 0.6667, 0.4758], ["N", 0.3333, 1.0, 0.4758], ["N", 0.1667, 0.1667, 0.4758], ["N", 0.3333, 0.5, 0.4758], ["N", 0.5, 0.8333, 0.4758], ["N", 0.5, 0.3333, 0.4758], ["N", 0.6667, 0.6667, 0.4758], ["N", 0.8333, 1.0, 0.4758], ["N", 0.6667, 0.1667, 0.4758], ["N", 0.8333, 0.5, 0.4758], ["N", 0.0, 0.8333, 0.4758], ["N", 1.0, 0.3333, 0.4758], ["Ga", 0.1667, 0.6667, 0.4339], ["Ga", 0.3333, 1.0, 0.4339], ["Ga", 0.1667, 0.1667, 0.4339], ["Ga", 0.3333, 0.5, 0.4339], ["Ga", 0.5, 0.8333, 0.4339], ["Ga", 0.5, 0.3333, 0.4339], ["Ga", 0.6667, 0.6667, 0.4339], ["Ga", 0.8333, 1.0, 0.4339], ["Ga", 0.6667, 0.1667, 0.4339], ["Ga", 0.8333, 0.5, 0.4339], ["Ga", 0.0, 0.8333, 0.4339], ["Ga", 1.0, 0.3333, 0.4339], ["N", 0.0, 0.5, 0.4202], ["N", 0.1667, 0.8333, 0.4202], ["N", 0.0, 0.0, 0.4202], ["N", 0.1667, 0.3333, 0.4202], ["N", 0.3333, 0.6667, 0.4202], ["N", 0.3333, 0.1667, 0.4202], ["N", 0.5, 0.5, 0.4202], ["N", 0.6667, 0.8333, 0.4202], ["N", 0.5, 0.0, 0.4202], ["N", 0.6667, 0.3333, 0.4202], ["N", 0.8333, 0.6667, 0.4202], ["N", 0.8333, 0.1667, 0.4202], ["Ga", 0.0, 0.5, 0.3783], ["Ga", 0.1667, 0.8333, 0.3783], ["Ga", 0.0, 0.0, 0.3783], ["Ga", 0.1667, 0.3333, 0.3783], ["Ga", 0.3333, 0.6667, 0.3783], ["Ga", 0.3333, 0.1667, 0.3783], ["Ga", 0.5, 0.5, 0.3783], ["Ga", 0.6667, 0.8333, 0.3783], ["Ga", 0.5, 0.0, 0.3783], ["Ga", 0.6667, 0.3333, 0.3783], ["Ga", 0.8333, 0.6667, 0.3783], ["Ga", 0.8333, 0.1667, 0.3783], ["N", 0.1667, 0.6667, 0.3646], ["N", 0.3333, 1.0, 0.3646], ["N", 0.1667, 0.1667, 0.3646], ["N", 0.3333, 0.5, 0.3646], ["N", 0.5, 0.8333, 0.3646], ["N", 0.5, 0.3333, 0.3646], ["N", 0.6667, 0.6667, 0.3646], ["N", 0.8333, 1.0, 0.3646], ["N", 0.6667, 0.1667, 0.3646], ["N", 0.8333, 0.5, 0.3646], ["N", 0.0, 0.8333, 0.3646], ["N", 1.0, 0.3333, 0.3646], ["H", 0.3333, 1.0, 0.3428], ["H", 0.1667, 0.1667, 0.3428], ["H", 0.3333, 0.5, 0.3428], ["H", 0.5, 0.8333, 0.3428], ["H", 0.6667, 0.6667, 0.3428], ["H", 0.6667, 0.1667, 0.3428], ["H", 0.8333, 0.5, 0.3428], ["H", 0.0, 0.8333, 0.3428], ["H", 1.0, 0.3333, 0.3428], ["Ga", 0.0001, 0.5085, 0.9997], ["Ga", 0.1683, 0.8336, 0.9998], ["Ga", 0.9877, 0.992, 0.9962], ["Ga", 0.1676, 0.335, 0.0019], ["Ga", 0.3352, 0.6722, 0.0016], ["Ga", 0.3279, 0.1582, 0.9994], ["Ga", 0.5006, 0.4983, 0.0014], ["Ga", 0.6611, 0.8313, 0.0024], ["Ga", 0.5078, 0.0008, 0.0002], ["Ga", 0.666, 0.3283, 0.9973], ["Ga", 0.8339, 0.6662, 0.0011], ["Ga", 0.8358, 0.1684, 0.0027], ["N", 0.1666, 0.6688, 0.015], ["N", 0.3374, 0.9995, 0.0127], ["N", 0.1601, 0.1604, 0.012], ["N", 0.3341, 0.502, 0.0138], ["N", 0.5, 0.8348, 0.016], ["N", 0.4967, 0.3261, 0.0126], ["N", 0.6665, 0.6644, 0.0144], ["N", 0.8315, 0.9984, 0.0142], ["N", 0.6693, 0.1683, 0.0148], ["N", 0.8286, 0.4967, 0.0132], ["N", 0.0018, 0.836, 0.013], ["N", 0.0035, 0.3408, 0.0135], ["Ga", 0.1666, 0.6671, 0.056], ["Ga", 0.3343, 0.9999, 0.0552], ["Ga", 0.1655, 0.1647, 0.0549], ["Ga", 0.3337, 0.5008, 0.0559], ["Ga", 0.5, 0.8339, 0.0567], ["Ga", 0.5002, 0.3317, 0.0549], ["Ga", 0.6669, 0.6662, 0.056], ["Ga", 0.8338, 0.9996, 0.0558], ["Ga", 0.6666, 0.1671, 0.0559], ["Ga", 0.8322, 0.4987, 0.0552], ["Ga", 0.0007, 0.8346, 0.0551], ["Ga", 0.0006, 0.3352, 0.0558], ["N", 0.0, 0.5, 0.0693], ["N", 0.1667, 0.8333, 0.0693], ["N", 0.0, 0.0, 0.0693], ["N", 0.1667, 0.3333, 0.0693], ["N", 0.3333, 0.6667, 0.0693], ["N", 0.3333, 0.1667, 0.0693], ["N", 0.5, 0.5, 0.0693], ["N", 0.6667, 0.8333, 0.0693], ["N", 0.5, 0.0, 0.0693], ["N", 0.6667, 0.3333, 0.0693], ["N", 0.8333, 0.6667, 0.0693], ["N", 0.8333, 0.1667, 0.0693], ["Ga", 0.0, 0.5, 0.1112], ["Ga", 0.1667, 0.8333, 0.1112], ["Ga", 0.0, 0.0, 0.1112], ["Ga", 0.1667, 0.3333, 0.1112], ["Ga", 0.3333, 0.6667, 0.1112], ["Ga", 0.3333, 0.1667, 0.1112], ["Ga", 0.5, 0.5, 0.1112], ["Ga", 0.6667, 0.8333, 0.1112], ["Ga", 0.5, 0.0, 0.1112], ["Ga", 0.6667, 0.3333, 0.1112], ["Ga", 0.8333, 0.6667, 0.1112], ["Ga", 0.8333, 0.1667, 0.1112], ["N", 0.1667, 0.6667, 0.1249], ["N", 0.3333, 1.0, 0.1249], ["N", 0.1667, 0.1667, 0.1249], ["N", 0.3333, 0.5, 0.1249], ["N", 0.5, 0.8333, 0.1249], ["N", 0.5, 0.3333, 0.1249], ["N", 0.6667, 0.6667, 0.1249], ["N", 0.8333, 1.0, 0.1249], ["N", 0.6667, 0.1667, 0.1249], ["N", 0.8333, 0.5, 0.1249], ["N", 0.0, 0.8333, 0.1249], ["N", 1.0, 0.3333, 0.1249], ["Ga", 0.1667, 0.6667, 0.1668], ["Ga", 0.3333, 1.0, 0.1668], ["Ga", 0.1667, 0.1667, 0.1668], ["Ga", 0.3333, 0.5, 0.1668], ["Ga", 0.5, 0.8333, 0.1668], ["Ga", 0.5, 0.3333, 0.1668], ["Ga", 0.6667, 0.6667, 0.1668], ["Ga", 0.8333, 1.0, 0.1668], ["Ga", 0.6667, 0.1667, 0.1668], ["Ga", 0.8333, 0.5, 0.1668], ["Ga", 0.0, 0.8333, 0.1668], ["Ga", 1.0, 0.3333, 0.1668], ["N", 0.0, 0.5, 0.1805], ["N", 0.1667, 0.8333, 0.1805], ["N", 0.0, 0.0, 0.1805], ["N", 0.1667, 0.3333, 0.1805], ["N", 0.3333, 0.6667, 0.1805], ["N", 0.3333, 0.1667, 0.1805], ["N", 0.5, 0.5, 0.1805], ["N", 0.6667, 0.8333, 0.1805], ["N", 0.5, 0.0, 0.1805], ["N", 0.6667, 0.3333, 0.1805], ["N", 0.8333, 0.6667, 0.1805], ["N", 0.8333, 0.1667, 0.1805], ["Ga", 0.0, 0.5, 0.2224], ["Ga", 0.1667, 0.8333, 0.2224], ["Ga", 0.0, 0.0, 0.2224], ["Ga", 0.1667, 0.3333, 0.2224], ["Ga", 0.3333, 0.6667, 0.2224], ["Ga", 0.3333, 0.1667, 0.2224], ["Ga", 0.5, 0.5, 0.2224], ["Ga", 0.6667, 0.8333, 0.2224], ["Ga", 0.5, 0.0, 0.2224], ["Ga", 0.6667, 0.3333, 0.2224], ["Ga", 0.8333, 0.6667, 0.2224], ["Ga", 0.8333, 0.1667, 0.2224], ["N", 0.1667, 0.6667, 0.2362], ["N", 0.3333, 1.0, 0.2362], ["N", 0.1667, 0.1667, 0.2362], ["N", 0.3333, 0.5, 0.2362], ["N", 0.5, 0.8333, 0.2362], ["N", 0.5, 0.3333, 0.2362], ["N", 0.6667, 0.6667, 0.2362], ["N", 0.8333, 1.0, 0.2362], ["N", 0.6667, 0.1667, 0.2362], ["N", 0.8333, 0.5, 0.2362], ["N", 0.0, 0.8333, 0.2362], ["N", 1.0, 0.3333, 0.2362], ["H", 0.3333, 1.0, 0.258], ["H", 0.1667, 0.1667, 0.258], ["H", 0.3333, 0.5, 0.258], ["H", 0.5, 0.8333, 0.258], ["H", 0.6667, 0.6667, 0.258], ["H", 0.6667, 0.1667, 0.258], ["H", 0.8333, 0.5, 0.258], ["H", 0.0, 0.8333, 0.258], ["H", 1.0, 0.3333, 0.258], ["O", 0.7628, 0.4673, 0.7402], ["Al", 0.9177, 0.2485, 0.8899], ["Al", 0.0293, 0.4866, 0.8346], ["O", 0.5609, 0.6621, 0.8677], ["Be", 0.4056, 0.2378, 0.74], ["Al", 0.2265, 0.2144, 0.7868], ["Al", 0.0289, 0.7678, 0.8029], ["O", 0.3372, 0.4012, 0.7838], ["O", 0.7332, 0.8296, 0.7289], ["O", 0.1773, 0.3272, 0.6374], ["Al", 0.7397, 0.2338, 0.7985], ["O", 0.2905, 0.1594, 0.8162], ["O", 0.8203, 0.9264, 0.831], ["O", 0.1027, 0.4013, 0.6806], ["Be", 0.0231, 0.4391, 0.7007], ["Al", 0.2116, 0.9731, 0.9351], ["O", 0.3592, 0.4128, 0.6788], ["O", 0.0352, 0.9064, 0.8272], ["O", 0.6874, 0.0712, 0.8151], ["O", 0.9234, 0.957, 0.9577], ["Al", 0.0009, 0.2468, 0.8237], ["O", 0.5594, 0.0015, 0.962], ["Al", 0.8417, 0.3751, 0.6515], ["O", 0.2089, 0.5811, 0.7796], ["Be", 0.7525, 0.0192, 0.8418], ["Al", 0.5111, 0.4554, 0.6985], ["Be", 0.3068, 0.9145, 0.7732], ["Al", 0.6626, 0.9566, 0.9006], ["O", 0.8816, 0.2481, 0.6386], ["O", 0.5683, 0.4935, 0.6382], ["O", 0.5503, 0.3321, 0.6845], ["O", 0.6573, 0.6314, 0.9215], ["O", 0.6603, 0.6182, 0.6879], ["O", 0.3221, 0.9632, 0.9078], ["Be", 0.5621, 0.2218, 0.7013], ["O", 0.6295, 0.9265, 0.8642], ["Be", 0.2413, 0.8723, 0.7158], ["O", 0.1286, 0.1554, 0.6774], ["O", 0.7187, 0.2115, 0.7608], ["O", 0.8988, 0.8002, 0.7835], ["O", 0.2589, 0.1431, 0.7552], ["O", 0.2126, 0.8876, 0.7998], ["Al", 0.7622, 0.785, 0.9462], ["O", 0.543, 0.802, 0.7807], ["Al", 0.2598, 0.4721, 0.6615], ["O", 0.6681, 0.8282, 0.6364], ["Be", 0.9589, 0.0013, 0.9226], ["O", 0.5737, 0.97, 0.7343], ["Al", 0.9021, 0.9549, 0.7972], ["O", 0.9851, 0.3749, 0.9202], ["O", 0.3218, 0.7408, 0.8691], ["Al", 0.7945, 0.9411, 0.665], ["O", 0.4218, 0.609, 0.8263], ["O", 0.8549, 0.1872, 0.9632], ["Be", 0.708, 0.3454, 0.7605], ["O", 0.9803, 0.5322, 0.6382], ["O", 0.67, 0.2967, 0.959], ["Be", 0.1441, 0.0367, 0.7342], ["Be", 0.9099, 0.873, 0.8468], ["Al", 0.4781, 0.7555, 0.8504], ["O", 0.3425, 0.7226, 0.9641], ["O", 0.0485, 0.1491, 0.7999], ["O", 0.8378, 0.6813, 0.9615], ["O", 0.3542, 0.6357, 0.6428], ["O", 0.5501, 0.4398, 0.8304], ["O", 0.6773, 0.3546, 0.794], ["Al", 0.5062, 0.8002, 0.65], ["Be", 0.332, 0.0436, 0.8789], ["O", 0.8938, 0.8772, 0.6855], ["O", 0.0808, 0.6657, 0.8308], ["Al", 0.2887, 0.519, 0.8018], ["O", 0.6742, 0.3282, 0.6381], ["O", 0.7771, 0.8881, 0.9113], ["Al", 0.6956, 0.1631, 0.9466], ["O", 0.4412, 0.9137, 0.6389], ["Be", 0.2072, 0.9945, 0.8249], ["Be", 0.4834, 0.4709, 0.765], ["Al", 0.0135, 0.212, 0.6599], ["O", 0.9828, 0.4407, 0.8714], ["Al", 0.3156, 0.3084, 0.9486], ["Al", 0.4025, 0.283, 0.841], ["Be", 0.271, 0.2518, 0.6619], ["Be", 0.3708, 0.321, 0.8865], ["O", 0.4193, 0.8431, 0.825], ["O", 0.4682, 0.4561, 0.9631], ["Al", 0.5325, 0.9331, 0.7983], ["O", 0.0408, 0.5369, 0.7257], ["O", 0.1465, 0.418, 0.8272], ["Be", 0.9325, 0.6326, 0.9463], ["Be", 0.9937, 0.679, 0.6516], ["Al", 0.7057, 0.7243, 0.8889], ["Be", 0.7824, 0.1942, 0.6907], ["Be", 0.5369, 0.3356, 0.6503], ["Be", 0.7705, 0.7483, 0.7071], ["O", 0.6248, 0.7955, 0.9637], ["Al", 0.8899, 0.5491, 0.713], ["O", 0.4606, 0.4005, 0.7349], ["O", 0.0565, 0.9297, 0.9144], ["O", 0.2372, 0.8147, 0.7466], ["O", 0.9496, 0.6424, 0.9125], ["O", 0.3435, 0.886, 0.6906], ["Be", 0.5616, 0.0936, 0.7508], ["O", 0.1939, 0.6651, 0.9187], ["O", 0.6367, 0.5538, 0.7772], ["Be", 0.5256, 0.5033, 0.9318], ["O", 0.8449, 0.6746, 0.6402], ["O", 0.1396, 0.9301, 0.7113], ["O", 0.2843, 0.1371, 0.9566], ["O", 0.9363, 0.0419, 0.6383], ["O", 0.9005, 0.1655, 0.8557], ["Be", 0.6276, 0.4562, 0.8028], ["Be", 0.474, 0.5278, 0.8462], ["O", 0.0239, 0.5773, 0.9623], ["O", 0.167, 0.3177, 0.9608], ["Al", 0.0307, 0.5384, 0.9046], ["O", 0.9759, 0.6327, 0.7759], ["Be", 0.6978, 0.6083, 0.6551], ["Be", 0.9718, 0.7829, 0.8986], ["O", 0.8193, 0.9919, 0.7687], ["Be", 0.5023, 0.8342, 0.9521], ["O", 0.8597, 0.3708, 0.6901], ["O", 0.1575, 0.8149, 0.6422], ["Be", 0.0271, 0.0301, 0.6959], ["O", 0.8581, 0.111, 0.6841], ["O", 0.3955, 0.3782, 0.9162], ["O", 0.8713, 0.7748, 0.8736], ["O", 0.9054, 0.3369, 0.8138], ["Be", 0.3016, 0.8748, 0.6577], ["O", 0.7377, 0.137, 0.9094], ["Be", 0.1908, 0.6943, 0.9519], ["Al", 0.2588, 0.8041, 0.8389], ["O", 0.5965, 0.8673, 0.6817], ["Al", 0.0081, 0.2605, 0.9422], ["O", 0.2638, 0.9541, 0.8528], ["O", 0.496, 0.1745, 0.7313], ["O", 0.9813, 0.6701, 0.6847], ["O", 0.9976, 0.1558, 0.9129], ["Be", 0.9898, 0.8024, 0.7004], ["Al", 0.8171, 0.6378, 0.7614], ["Al", 0.3381, 0.8071, 0.9034], ["O", 0.4628, 0.0179, 0.7777], ["O", 0.502, 0.8468, 0.9175], ["O", 0.3699, 0.22, 0.6415], ["O", 0.1834, 0.842, 0.9598], ["Al", 0.5267, 0.959, 0.699], ["O", 0.0158, 0.0489, 0.729], ["O", 0.3965, 0.2014, 0.875], ["Be", 0.8719, 0.961, 0.7405], ["Al", 0.1217, 0.6341, 0.7575], ["Al", 0.6473, 0.8819, 0.7525], ["O", 0.348, 0.3858, 0.8603], ["O", 0.6256, 0.136, 0.6888], ["O", 0.8772, 0.709, 0.7257]]}, "structure_after_r2scan": {"lattice_angstrom": [[9.567, 5.524, 0.0], [-9.567, 5.524, 0.0], [0.0, 0.0, 46.702]], "sites_fractional": [["Ga", 0.0026, 0.506, 0.5996], ["Ga", 0.1677, 0.8365, 0.6027], ["Ga", 0.9932, 0.0051, 0.6031], ["Ga", 0.17, 0.3336, 0.5981], ["Ga", 0.3341, 0.6605, 0.6003], ["Ga", 0.337, 0.1737, 0.603], ["Ga", 0.5127, 0.5009, 0.6013], ["Ga", 0.6746, 0.8364, 0.5968], ["Ga", 0.4947, 0.9929, 0.6013], ["Ga", 0.6681, 0.3328, 0.5987], ["Ga", 0.8349, 0.6669, 0.6011], ["Ga", 0.8405, 0.1744, 0.6014], ["N", 0.173, 0.6711, 0.5876], ["N", 0.3336, 0.0037, 0.5887], ["N", 0.1663, 0.1633, 0.5878], ["N", 0.3421, 0.4997, 0.5873], ["N", 0.4996, 0.8289, 0.5869], ["N", 0.5016, 0.332, 0.586], ["N", 0.6717, 0.6683, 0.5858], ["N", 0.8343, 0.0075, 0.5853], ["N", 0.665, 0.1605, 0.5881], ["N", 0.8343, 0.5012, 0.5857], ["N", 0.0018, 0.8393, 0.5887], ["N", 0.006, 0.3404, 0.5859], ["Ga", 0.1675, 0.6675, 0.5455], ["Ga", 0.3331, 0.001, 0.5462], ["Ga", 0.1665, 0.1648, 0.5458], ["Ga", 0.3353, 0.5002, 0.5452], ["Ga", 0.4996, 0.8328, 0.545], ["Ga", 0.4996, 0.3328, 0.545], ["Ga", 0.6673, 0.6658, 0.5447], ["Ga", 0.8345, 0.0019, 0.5445], ["Ga", 0.6666, 0.1652, 0.5457], ["Ga", 0.8332, 0.5005, 0.5447], ["Ga", 0.0002, 0.8347, 0.5463], ["Ga", 0.0003, 0.3342, 0.5448], ["N", 0.0, 0.5, 0.5315], ["N", 0.1667, 0.8333, 0.5315], ["N", 0.0, 0.0, 0.5315], ["N", 0.1667, 0.3333, 0.5315], ["N", 0.3333, 0.6667, 0.5315], ["N", 0.3333, 0.1667, 0.5315], ["N", 0.5, 0.5, 0.5315], ["N", 0.6667, 0.8333, 0.5315], ["N", 0.5, 0.0, 0.5315], ["N", 0.6667, 0.3333, 0.5315], ["N", 0.8333, 0.6667, 0.5315], ["N", 0.8333, 0.1667, 0.5315], ["Ga", 0.0, 0.5, 0.4896], ["Ga", 0.1667, 0.8333, 0.4896], ["Ga", 0.0, 0.0, 0.4896], ["Ga", 0.1667, 0.3333, 0.4896], ["Ga", 0.3333, 0.6667, 0.4896], ["Ga", 0.3333, 0.1667, 0.4896], ["Ga", 0.5, 0.5, 0.4896], ["Ga", 0.6667, 0.8333, 0.4896], ["Ga", 0.5, 0.0, 0.4896], ["Ga", 0.6667, 0.3333, 0.4896], ["Ga", 0.8333, 0.6667, 0.4896], ["Ga", 0.8333, 0.1667, 0.4896], ["N", 0.1667, 0.6667, 0.4758], ["N", 0.3333, 1.0, 0.4758], ["N", 0.1667, 0.1667, 0.4758], ["N", 0.3333, 0.5, 0.4758], ["N", 0.5, 0.8333, 0.4758], ["N", 0.5, 0.3333, 0.4758], ["N", 0.6667, 0.6667, 0.4758], ["N", 0.8333, 1.0, 0.4758], ["N", 0.6667, 0.1667, 0.4758], ["N", 0.8333, 0.5, 0.4758], ["N", 0.0, 0.8333, 0.4758], ["N", 1.0, 0.3333, 0.4758], ["Ga", 0.1667, 0.6667, 0.4339], ["Ga", 0.3333, 1.0, 0.4339], ["Ga", 0.1667, 0.1667, 0.4339], ["Ga", 0.3333, 0.5, 0.4339], ["Ga", 0.5, 0.8333, 0.4339], ["Ga", 0.5, 0.3333, 0.4339], ["Ga", 0.6667, 0.6667, 0.4339], ["Ga", 0.8333, 1.0, 0.4339], ["Ga", 0.6667, 0.1667, 0.4339], ["Ga", 0.8333, 0.5, 0.4339], ["Ga", 0.0, 0.8333, 0.4339], ["Ga", 1.0, 0.3333, 0.4339], ["N", 0.0, 0.5, 0.4202], ["N", 0.1667, 0.8333, 0.4202], ["N", 0.0, 0.0, 0.4202], ["N", 0.1667, 0.3333, 0.4202], ["N", 0.3333, 0.6667, 0.4202], ["N", 0.3333, 0.1667, 0.4202], ["N", 0.5, 0.5, 0.4202], ["N", 0.6667, 0.8333, 0.4202], ["N", 0.5, 0.0, 0.4202], ["N", 0.6667, 0.3333, 0.4202], ["N", 0.8333, 0.6667, 0.4202], ["N", 0.8333, 0.1667, 0.4202], ["Ga", 0.0, 0.5, 0.3783], ["Ga", 0.1667, 0.8333, 0.3783], ["Ga", 0.0, 0.0, 0.3783], ["Ga", 0.1667, 0.3333, 0.3783], ["Ga", 0.3333, 0.6667, 0.3783], ["Ga", 0.3333, 0.1667, 0.3783], ["Ga", 0.5, 0.5, 0.3783], ["Ga", 0.6667, 0.8333, 0.3783], ["Ga", 0.5, 0.0, 0.3783], ["Ga", 0.6667, 0.3333, 0.3783], ["Ga", 0.8333, 0.6667, 0.3783], ["Ga", 0.8333, 0.1667, 0.3783], ["N", 0.1667, 0.6667, 0.3646], ["N", 0.3333, 1.0, 0.3646], ["N", 0.1667, 0.1667, 0.3646], ["N", 0.3333, 0.5, 0.3646], ["N", 0.5, 0.8333, 0.3646], ["N", 0.5, 0.3333, 0.3646], ["N", 0.6667, 0.6667, 0.3646], ["N", 0.8333, 1.0, 0.3646], ["N", 0.6667, 0.1667, 0.3646], ["N", 0.8333, 0.5, 0.3646], ["N", 0.0, 0.8333, 0.3646], ["N", 1.0, 0.3333, 0.3646], ["H", 0.3333, 1.0, 0.3428], ["H", 0.1667, 0.1667, 0.3428], ["H", 0.3333, 0.5, 0.3428], ["H", 0.5, 0.8333, 0.3428], ["H", 0.6667, 0.6667, 0.3428], ["H", 0.6667, 0.1667, 0.3428], ["H", 0.8333, 0.5, 0.3428], ["H", 0.0, 0.8333, 0.3428], ["H", 1.0, 0.3333, 0.3428], ["Ga", 0.998, 0.508, 0.9997], ["Ga", 0.1662, 0.8333, 0.9998], ["Ga", 0.9857, 0.9912, 0.9962], ["Ga", 0.165, 0.334, 0.0019], ["Ga", 0.3329, 0.6716, 0.0014], ["Ga", 0.326, 0.158, 0.9991], ["Ga", 0.4984, 0.4977, 0.0012], ["Ga", 0.6589, 0.8308, 0.0023], ["Ga", 0.5056, 0.0005, 0.0002], ["Ga", 0.6636, 0.3275, 0.9974], ["Ga", 0.832, 0.6656, 0.0011], ["Ga", 0.8332, 0.1674, 0.0027], ["N", 0.1648, 0.6687, 0.015], ["N", 0.3355, 0.9996, 0.0127], ["N", 0.1586, 0.16, 0.0122], ["N", 0.3319, 0.5014, 0.0138], ["N", 0.4979, 0.8344, 0.016], ["N", 0.4949, 0.3258, 0.0127], ["N", 0.6644, 0.664, 0.0143], ["N", 0.8296, 0.9978, 0.0142], ["N", 0.6673, 0.1675, 0.0149], ["N", 0.8267, 0.4962, 0.0133], ["N", 1.0, 0.8355, 0.0131], ["N", 0.0012, 0.3399, 0.0135], ["Ga", 0.1664, 0.6671, 0.0559], ["Ga", 0.3341, 1.0, 0.0551], ["Ga", 0.1651, 0.1645, 0.0549], ["Ga", 0.3335, 0.5009, 0.0557], ["Ga", 0.4998, 0.834, 0.0566], ["Ga", 0.4999, 0.3316, 0.0549], ["Ga", 0.6666, 0.6662, 0.0559], ["Ga", 0.8336, 0.9996, 0.0557], ["Ga", 0.6663, 0.1671, 0.0558], ["Ga", 0.832, 0.4987, 0.0551], ["Ga", 0.0005, 0.8344, 0.055], ["Ga", 0.0004, 0.3353, 0.0557], ["N", 0.0, 0.5, 0.0693], ["N", 0.1667, 0.8333, 0.0693], ["N", 0.0, 0.0, 0.0693], ["N", 0.1667, 0.3333, 0.0693], ["N", 0.3333, 0.6667, 0.0693], ["N", 0.3333, 0.1667, 0.0693], ["N", 0.5, 0.5, 0.0693], ["N", 0.6667, 0.8333, 0.0693], ["N", 0.5, 0.0, 0.0693], ["N", 0.6667, 0.3333, 0.0693], ["N", 0.8333, 0.6667, 0.0693], ["N", 0.8333, 0.1667, 0.0693], ["Ga", 0.0, 0.5, 0.1112], ["Ga", 0.1667, 0.8333, 0.1112], ["Ga", 0.0, 0.0, 0.1112], ["Ga", 0.1667, 0.3333, 0.1112], ["Ga", 0.3333, 0.6667, 0.1112], ["Ga", 0.3333, 0.1667, 0.1112], ["Ga", 0.5, 0.5, 0.1112], ["Ga", 0.6667, 0.8333, 0.1112], ["Ga", 0.5, 0.0, 0.1112], ["Ga", 0.6667, 0.3333, 0.1112], ["Ga", 0.8333, 0.6667, 0.1112], ["Ga", 0.8333, 0.1667, 0.1112], ["N", 0.1667, 0.6667, 0.1249], ["N", 0.3333, 1.0, 0.1249], ["N", 0.1667, 0.1667, 0.1249], ["N", 0.3333, 0.5, 0.1249], ["N", 0.5, 0.8333, 0.1249], ["N", 0.5, 0.3333, 0.1249], ["N", 0.6667, 0.6667, 0.1249], ["N", 0.8333, 1.0, 0.1249], ["N", 0.6667, 0.1667, 0.1249], ["N", 0.8333, 0.5, 0.1249], ["N", 0.0, 0.8333, 0.1249], ["N", 1.0, 0.3333, 0.1249], ["Ga", 0.1667, 0.6667, 0.1668], ["Ga", 0.3333, 1.0, 0.1668], ["Ga", 0.1667, 0.1667, 0.1668], ["Ga", 0.3333, 0.5, 0.1668], ["Ga", 0.5, 0.8333, 0.1668], ["Ga", 0.5, 0.3333, 0.1668], ["Ga", 0.6667, 0.6667, 0.1668], ["Ga", 0.8333, 1.0, 0.1668], ["Ga", 0.6667, 0.1667, 0.1668], ["Ga", 0.8333, 0.5, 0.1668], ["Ga", 0.0, 0.8333, 0.1668], ["Ga", 1.0, 0.3333, 0.1668], ["N", 0.0, 0.5, 0.1805], ["N", 0.1667, 0.8333, 0.1805], ["N", 0.0, 0.0, 0.1805], ["N", 0.1667, 0.3333, 0.1805], ["N", 0.3333, 0.6667, 0.1805], ["N", 0.3333, 0.1667, 0.1805], ["N", 0.5, 0.5, 0.1805], ["N", 0.6667, 0.8333, 0.1805], ["N", 0.5, 0.0, 0.1805], ["N", 0.6667, 0.3333, 0.1805], ["N", 0.8333, 0.6667, 0.1805], ["N", 0.8333, 0.1667, 0.1805], ["Ga", 0.0, 0.5, 0.2224], ["Ga", 0.1667, 0.8333, 0.2224], ["Ga", 0.0, 0.0, 0.2224], ["Ga", 0.1667, 0.3333, 0.2224], ["Ga", 0.3333, 0.6667, 0.2224], ["Ga", 0.3333, 0.1667, 0.2224], ["Ga", 0.5, 0.5, 0.2224], ["Ga", 0.6667, 0.8333, 0.2224], ["Ga", 0.5, 0.0, 0.2224], ["Ga", 0.6667, 0.3333, 0.2224], ["Ga", 0.8333, 0.6667, 0.2224], ["Ga", 0.8333, 0.1667, 0.2224], ["N", 0.1667, 0.6667, 0.2362], ["N", 0.3333, 1.0, 0.2362], ["N", 0.1667, 0.1667, 0.2362], ["N", 0.3333, 0.5, 0.2362], ["N", 0.5, 0.8333, 0.2362], ["N", 0.5, 0.3333, 0.2362], ["N", 0.6667, 0.6667, 0.2362], ["N", 0.8333, 1.0, 0.2362], ["N", 0.6667, 0.1667, 0.2362], ["N", 0.8333, 0.5, 0.2362], ["N", 0.0, 0.8333, 0.2362], ["N", 1.0, 0.3333, 0.2362], ["H", 0.3333, 1.0, 0.258], ["H", 0.1667, 0.1667, 0.258], ["H", 0.3333, 0.5, 0.258], ["H", 0.5, 0.8333, 0.258], ["H", 0.6667, 0.6667, 0.258], ["H", 0.6667, 0.1667, 0.258], ["H", 0.8333, 0.5, 0.258], ["H", 0.0, 0.8333, 0.258], ["H", 1.0, 0.3333, 0.258], ["O", 0.7641, 0.4671, 0.7402], ["Al", 0.9141, 0.2479, 0.8899], ["Al", 0.0272, 0.4843, 0.8351], ["O", 0.556, 0.6572, 0.8682], ["Be", 0.4058, 0.2371, 0.7405], ["Al", 0.2269, 0.2126, 0.7875], ["Al", 0.0276, 0.7652, 0.803], ["O", 0.3373, 0.3985, 0.7845], ["O", 0.7358, 0.8336, 0.7288], ["O", 0.1768, 0.332, 0.6373], ["Al", 0.7404, 0.2331, 0.7988], ["O", 0.29, 0.1557, 0.8167], ["O", 0.8189, 0.9247, 0.8312], ["O", 0.1048, 0.4022, 0.6809], ["Be", 0.0241, 0.4393, 0.701], ["Al", 0.2074, 0.9709, 0.9351], ["O", 0.3612, 0.4137, 0.6791], ["O", 0.0328, 0.9037, 0.8275], ["O", 0.6859, 0.071, 0.8157], ["O", 0.9196, 0.9543, 0.958], ["Al", 0.0012, 0.2456, 0.8244], ["O", 0.5555, 0.0005, 0.9621], ["Al", 0.8428, 0.3765, 0.6516], ["O", 0.2106, 0.5784, 0.7794], ["Be", 0.7513, 0.0172, 0.8421], ["Al", 0.5129, 0.4571, 0.6992], ["Be", 0.3065, 0.9132, 0.7736], ["Al", 0.6592, 0.9547, 0.9007], ["O", 0.8817, 0.2495, 0.6386], ["O", 0.5698, 0.4962, 0.6383], ["O", 0.5511, 0.3338, 0.6847], ["O", 0.6526, 0.629, 0.9218], ["O", 0.6621, 0.6196, 0.6884], ["O", 0.3172, 0.9593, 0.9081], ["Be", 0.5638, 0.2237, 0.7016], ["O", 0.6278, 0.9224, 0.8644], ["Be", 0.2435, 0.8716, 0.7162], ["O", 0.1315, 0.1564, 0.6774], ["O", 0.7191, 0.2112, 0.7611], ["O", 0.8989, 0.7991, 0.7836], ["O", 0.2596, 0.1417, 0.7558], ["O", 0.2119, 0.8843, 0.8004], ["Al", 0.7569, 0.7825, 0.9463], ["O", 0.5474, 0.8057, 0.7809], ["Al", 0.2619, 0.4737, 0.6619], ["O", 0.6702, 0.8322, 0.6364], ["Be", 0.9553, 0.9996, 0.9228], ["O", 0.576, 0.9719, 0.7346], ["Al", 0.9032, 0.9536, 0.7976], ["O", 0.9795, 0.3727, 0.9206], ["O", 0.319, 0.7367, 0.8691], ["Al", 0.7965, 0.9438, 0.6653], ["O", 0.4219, 0.607, 0.8261], ["O", 0.8496, 0.1854, 0.9633], ["Be", 0.7118, 0.3468, 0.7608], ["O", 0.9812, 0.5335, 0.6382], ["O", 0.6668, 0.2959, 0.9592], ["Be", 0.1458, 0.0356, 0.7346], ["Be", 0.907, 0.8701, 0.8469], ["Al", 0.4755, 0.7518, 0.8504], ["O", 0.3383, 0.7216, 0.964], ["O", 0.0498, 0.1482, 0.8007], ["O", 0.8328, 0.6789, 0.9616], ["O", 0.3567, 0.6379, 0.6429], ["O", 0.5489, 0.4362, 0.8308], ["O", 0.6798, 0.355, 0.7944], ["Al", 0.5084, 0.8034, 0.6503], ["Be", 0.3276, 0.0401, 0.8792], ["O", 0.8968, 0.8796, 0.6856], ["O", 0.0783, 0.6628, 0.8311], ["Al", 0.2868, 0.5156, 0.8023], ["O", 0.6756, 0.3308, 0.6383], ["O", 0.7731, 0.8856, 0.9117], ["Al", 0.6909, 0.1618, 0.9464], ["O", 0.4421, 0.9155, 0.639], ["Be", 0.2047, 0.9913, 0.8255], ["Be", 0.4838, 0.4702, 0.7656], ["Al", 0.0163, 0.2151, 0.6599], ["O", 0.9778, 0.4379, 0.8718], ["Al", 0.3097, 0.3064, 0.9483], ["Al", 0.4013, 0.2796, 0.8415], ["Be", 0.2761, 0.2523, 0.6632], ["Be", 0.365, 0.3183, 0.8865], ["O", 0.4181, 0.8412, 0.8251], ["O", 0.4622, 0.453, 0.9631], ["Al", 0.5323, 0.9331, 0.7987], ["O", 0.0421, 0.5377, 0.7259], ["O", 0.1455, 0.4177, 0.8279], ["Be", 0.9269, 0.6295, 0.9464], ["Be", 0.9959, 0.6806, 0.6519], ["Al", 0.7012, 0.7214, 0.8891], ["Be", 0.7846, 0.1956, 0.6909], ["Be", 0.5386, 0.3385, 0.6505], ["Be", 0.7727, 0.7508, 0.7074], ["O", 0.6202, 0.7941, 0.9638], ["Al", 0.8923, 0.5512, 0.7134], ["O", 0.4606, 0.3997, 0.7354], ["O", 0.0525, 0.9281, 0.9145], ["O", 0.2388, 0.8134, 0.747], ["O", 0.9449, 0.6403, 0.9127], ["O", 0.3454, 0.8861, 0.6908], ["Be", 0.5617, 0.0939, 0.7512], ["O", 0.1893, 0.6632, 0.9188], ["O", 0.6375, 0.5524, 0.7776], ["Be", 0.5196, 0.5013, 0.9318], ["O", 0.846, 0.6754, 0.6404], ["O", 0.1425, 0.9298, 0.7117], ["O", 0.2795, 0.1352, 0.9566], ["O", 0.9386, 0.045, 0.6383], ["O", 0.8984, 0.1637, 0.8561], ["Be", 0.628, 0.4549, 0.8032], ["Be", 0.4718, 0.5247, 0.8462], ["O", 0.02, 0.5765, 0.9625], ["O", 0.1613, 0.3152, 0.961], ["Al", 0.0258, 0.5359, 0.9049], ["O", 0.9769, 0.6314, 0.776], ["Be", 0.6991, 0.6103, 0.6554], ["Be", 0.9685, 0.7812, 0.8985], ["O", 0.8235, 0.9941, 0.769], ["Be", 0.4982, 0.833, 0.952], ["O", 0.8615, 0.3719, 0.6902], ["O", 0.1589, 0.8168, 0.6423], ["Be", 0.0286, 0.0332, 0.6959], ["O", 0.8614, 0.1137, 0.6842], ["O", 0.3893, 0.3778, 0.916], ["O", 0.8668, 0.772, 0.8738], ["O", 0.9058, 0.335, 0.814], ["Be", 0.3029, 0.8768, 0.6579], ["O", 0.7331, 0.135, 0.9095], ["Be", 0.1864, 0.6938, 0.9519], ["Al", 0.2572, 0.8017, 0.8388], ["O", 0.5997, 0.8719, 0.6818], ["Al", 0.0024, 0.2579, 0.9423], ["O", 0.2609, 0.95, 0.8532], ["O", 0.4956, 0.1738, 0.7314], ["O", 0.9832, 0.6714, 0.685], ["O", 0.9931, 0.1535, 0.9132], ["Be", 0.9924, 0.804, 0.7007], ["Al", 0.8176, 0.6367, 0.7616], ["Al", 0.3341, 0.8038, 0.9033], ["O", 0.4623, 0.0174, 0.7781], ["O", 0.4983, 0.8452, 0.9176], ["O", 0.3718, 0.2222, 0.6417], ["O", 0.1794, 0.8408, 0.9599], ["Al", 0.5288, 0.9615, 0.6993], ["O", 0.0189, 0.0497, 0.7291], ["O", 0.3912, 0.198, 0.8756], ["Be", 0.8752, 0.9634, 0.7408], ["Al", 0.1229, 0.6327, 0.7579], ["Al", 0.6515, 0.886, 0.7529], ["O", 0.3446, 0.3823, 0.8599], ["O", 0.6277, 0.1382, 0.6889], ["O", 0.8784, 0.71, 0.7259]]}, "definitions": "The barrier for holes is the channel's valence edge less the insulator's, and that for electrons is the insulator's conduction edge less the channel's. By our own rule, the glass's valence edge passes over one filled level for every 20 anions, which in oxides usually puts it 0.2 to 0.7 eV under the highest, and with nitrogen can put it further. Its conduction edge passes over up to as many empty levels that are spread over fewer than ten atoms.", "run_times": ["r²SCAN and HSE06 on the channel's crystal (4 atoms): 11 s on 16 vCPUs (Intel Xeon).", "melt, quench and vibrations of the glass with PET-MAD, 6 runs (135 atoms): 2,128 to 3,064 s each on 4 vCPUs (AMD EPYC).", "r²SCAN relaxation of the glass in the DFT code, 6 runs (135 atoms): 170 to 282 s each on 16 vCPUs (AMD EPYC, Intel Xeon).", "levels of the glass in the DFT code, once with HSE06 and twice with dielectric-dependent PBE0, 6 runs (135 atoms): 142 to 281 s each on 16 vCPUs (AMD EPYC, Intel Xeon).", "melt and quench of the insulator on the channel with PET-MAD, 10 runs (321 atoms): 1,097 to 2,917 s each on 16 vCPUs (AMD EPYC, Intel Xeon).", "r²SCAN relaxation of the stack in the DFT code, 10 runs (411 atoms): 335 to 774 s each on 16 vCPUs (AMD EPYC, Intel Xeon)."]}